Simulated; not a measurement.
{"formula": "SrNi2Si2N", "space_group": "I4/mmm", "property": "orbital make-up of the electronic states", "method": {"name": "r²SCAN, with Löwdin's projections of the states", "program": "our DFT code", "known_error": "In our tests on 61 crystals, our DFT code and VASP agreed within 0.05 eV on a centre and 1 point on a share nine times in ten, but another choice of orbitals often changes a share by 10 to 60% of itself, and typically moves a centre by 0.1 eV, or by 0.3 for an early metal's d and 0.7 for a metal's p."}, "notes": ["Our DFT code projects the states on free atoms' orbitals, made orthogonal by Löwdin's method, and our own script averages over energy, so counts and shares are approximate.", "A shell's centre is the mean energy of the middle 80% of its filled states, over all its element's atoms, and its marks are the means around their 10% and 90% points. Its count includes its share of the bonds, so a formally empty shell has one too.", "What a shell has below the lowest energy that is counted, as in the 2s bands of N, O and F, is left out, so its count can be short.", "Energies are from the Fermi level, and states are counted down to −12 eV. A shell may have gaps between its marks, so its centre is a mean and needn't be a level. Weight in a distant band can pull a mark far out, and the centre too.", "Densities of states are of both spins, and are converged to about 5%, except beside narrow peaks and in dips. Those at the Fermi level are averaged over about 0.1 eV, so beside a steep edge they take in its tail.", "The rest of the states lies in shells that aren't named, such as most elements' outer s, or in no orbital, as between the atoms. Most metals' empty p shells aren't projected on, so their neighbours' counts and shares take in part of that weight.", "The empty d shell of Sr is projected on for the shares, and not for the counts.", "The d shell of Sr is wide enough to take in part of the neighbours' states, so its weight at the Fermi level can be too high."], "structure": {"cell": {"a": 3.83, "c": 11.819}, "sites": [["Sr", "2a", 0, 0, 0], ["Ni", "4d", 0, 0.5, 0.25], ["Si", "4e", 0, 0, 0.3538], ["N", "2b", 0, 0, 0.5]], "relaxed_in": "r²SCAN", "starting_structure": "a calculated one, made by putting other elements into a structure from the Materials Project or the Crystallography Open Database and relaxing it with the learned potential PET-OMat"}, "values": {"filled_shells": {"Ni 3d": {"electrons_per_atom": 8.9, "centre_eV": -2.54, "lower_mark_eV": -4.0, "upper_mark_eV": -1.3}, "Si 3p": {"electrons_per_atom": 2.7, "centre_eV": -4.16, "lower_mark_eV": -7.0, "upper_mark_eV": -1.0}, "N 2p": {"electrons_per_atom": 4.6, "centre_eV": -4.99, "lower_mark_eV": -9.7, "upper_mark_eV": -2.3}}, "states_at_the_fermi_level_per_eV_per_atom": 0.32, "mean_states_per_eV_per_atom_in_ranges_from_the_fermi_level": {"−1.5 to 0 eV": 0.35, "−0.3 to 0 eV": 0.3, "0 to 0.3 eV": 0.37, "0 to 1.5 eV": 0.33}, "shares_at_the_fermi_level_percent": {"Ni 3d": 46, "Si 3p": 27, "Sr 4d": 11, "N 2p": 6, "the rest": 11}, "states_at_the_fermi_level_per_eV_per_atom_of_its_element": {"Sr 4d": 0.21, "Ni 3d": 0.44, "Si 3p": 0.26, "N 2p": 0.11}}, "ground_state": {"method": "r²SCAN", "program": "our DFT code", "energy_above_hull_meV_per_atom": 25, "magnetic_order": "none"}, "notes_on_the_results": {"notes": ["Within 1.5 eV of the Fermi level the density of states, per eV and atom and averaged over about 0.1 eV, is highest (0.58) at −0.95 eV. It stays above half of that from −1.18 to −0.12 eV. Within 1.5 eV of the Fermi level it is lowest (0.13) at −1.40 eV."]}, "run_times": {"this_property": ["Our DFT code, r²SCAN single point with density of states, 2 runs (6 atoms, 10×10×10 k-mesh, 18×18×18 k-mesh for the density of states): 13 to 15 s each on 16 vCPUs (AMD EPYC).", "Of these, the runs added for the analysis of the shells (methods run: r²SCAN) used 4.0 vCPU-minutes.", "Of these, the runs added for the analysis of the Fermi level (methods run: r²SCAN) used 3.5 vCPU-minutes.", "A calculation may also rest on runs that weren't added for it."]}}